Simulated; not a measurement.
{"formula": "Mg6Au5As", "space_group": "Immm", "property": "plasma frequency and Fermi velocity", "method": {"name": "r²SCAN", "program": "The DFT code and BoltzTraP2 26.3.1", "known_error": "In our tests on 28 metals, its plasma frequencies missed the measured ones by 13% in the median and were mostly too high, most of all in the magnets Fe and FeSn, at 1.7 and 2.6 times the measured."}, "notes": ["BoltzTraP2 interpolated the bands from 2800 irreducible k-points. The sums over the Fermi surface are at 300 K, without spin–orbit coupling. The plasma frequency is Drude's, unscreened. All electrons are taken to have one mean free path λ, which isn't calculated. Correlations that make electrons heavier are left out."], "structure": {"cell": {"a": 4.634, "b": 6.563, "c": 14.024}, "sites": [["Mg", "4g", 0, 0.2497, 0], ["Mg", "8l", 0, 0.2484, 0.3331], ["Au", "2b", 0, 0.5, 0.5], ["Au", "4i", 0, 0, 0.1629], ["Au", "4j", 0.5, 0, 0.3254], ["As", "2c", 0.5, 0.5, 0]], "relaxed_in": "r²SCAN", "starting_structure": "a calculated one from the Alexandria database"}, "values": {"plasma_frequency_eV": 5.86, "rms_fermi_velocity_1e5_m_per_s": 8.6, "resistivity_times_mean_free_path_1e-16_ohm_m2": 13.4, "lowest_plasma_frequency_eV": 5.4, "highest_plasma_frequency_eV": 6.49, "resistivity_times_mean_free_path_along_best_axis_1e-16_ohm_m2": 10.7, "resistivity_times_mean_free_path_along_worst_axis_1e-16_ohm_m2": 16.5}, "ground_state": {"method": "r²SCAN", "program": "dft", "energy_above_hull_meV_per_atom": 80, "magnetic_order": "none"}, "notes_on_the_results": {"notes": ["The plasma frequency is 6.49 eV along a, 5.63 along c and 5.40 along b, with a root mean square of 5.86. On their own k-mesh, these sums have 0.32 states per eV and atom at the Fermi level.", "The resistivity times λ is 10.7 × 10⁻¹⁶ Ω m² along a, 14.2 along c and 16.5 along b, with a harmonic mean of 13.4."]}, "run_times": {"this_property": ["r²SCAN single point with band energies, 12 runs (12 atoms, 192 k-points): from 10 s (bands at 66 k-points) to 1.7 min (bands at 320 k-points) on 16 vCPUs (Intel Xeon), summing to 7.2 min.", "BoltzTraP2, band interpolation and Boltzmann transport, 5 runs (12 atoms): from 9 s (6 bands, 66 irreducible k-points) to 52 s (7 bands, 2,800 irreducible k-points) on 4 vCPUs (AMD EPYC), summing to 98 s.", "Together these used 2.0 vCPU-hours."]}}